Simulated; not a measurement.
{"formula": "Ca2ScIrO6", "space_group": "C2/m", "property": "relaxed structure and formation energy", "method": {"name": "r²SCAN", "program": "our DFT code", "known_error": "On oxides and halides in our tests, it missed measured formation enthalpies by 0.07 eV per atom and volumes by 1% on average. Its competing phases and elements may have used any of our builds. Put on one zero, their energies agreed within 0.13 meV per atom in nine of ten, but about one magnetic run in fifty ended in another state."}, "notes": ["A learned potential took the relaxation's first steps, and DFT finished it. No distortion of lower symmetry was looked for, except any that an order of spins or orbitals brings, so the crystal may be unstable against one.", "The values with spin–orbit coupling rest on a further run, with no atom moved and the spins started along c. All the others leave it out. In our tests on six compounds, our DFT code and VASP differed by 0.01 eV per atom on average in the coupling's effect on the formation energy.", "The hull is built from a list of measured and predicted phases of these elements, in the same method. Most of those were relaxed by a learned potential and then loosely by DFT, which in a few left the potential's cell as it was.", "In our tests the cohesive energies of 22 transition metals missed by 0.4 eV per atom on average, and a compound carries its elements' errors in proportion.", "The states at the Fermi level are averaged over about 0.1 eV.", "A label such as O1 counts that element's sites, in the structure's order.", "The formation energy is relative to fcc Ca, hcp Sc (ferromagnetic in r²SCAN, unlike the real metal; the moments lower that metal by about 40 meV per Sc atom), fcc Ir and O₂ molecules.", "Without a U, r²SCAN can turn an insulating oxide or halide with moments into a metal.", "The magnetic orders were compared without spin–orbit coupling, which is strong on Ir, and can change which is lowest.", "r²SCAN can give a metal moments that are too large, or that the real one lacks, and can choose the wrong order."], "caution": "Some of these results are doubtful; see the notes after them.", "values": {"formation_energy_eV_per_atom": -2.616, "energy_above_hull_meV_per_atom": 21, "cohesive_energy_eV_per_atom": 5.85, "band_gap_eV": 0.0, "states_at_fermi_level_per_eV_per_atom": 0.28, "unenhanced_sommerfeld_coefficient_mJ_per_K2_per_mol_of_atoms": 0.65, "density_g_per_cm3": 5.73, "volume_Å3_per_atom": 11.99, "magnetic_order": "ferromagnetic", "kind_of_order_is_decided_in_this_method": true, "net_moment_μB_per_formula_unit": 2.0, "formation_energy_with_spin_orbit_eV_per_atom": -2.632, "band_gap_with_spin_orbit_eV": 0.0, "states_at_fermi_level_with_spin_orbit_per_eV_per_atom": 0.24, "dimensions_of_bonding": 3, "is_polar": false, "nearest_neighbours_Å": {"Ir–O": 1.95, "Sc–O": 2.06, "Ca–O": 2.34}, "neighbours": {"Ca": "12 O (5 at 2.34 to 2.43 and 7 at 2.85 to 3.23 Å) [distorted CaO₁₂ cuboctahedron]", "Sc": "6 O (4 at 2.06 and 2 at 2.09 Å) [ScO₆ octahedron, angles 87 to 93°]", "Ir": "6 O (2 at 1.95 and 4 at 1.96 Å) [IrO₆ octahedron]", "O1": "1 Ir at 1.95 Å, 1 Sc at 2.09 Å and 3 Ca (1 at 2.34 and 2 at 2.85 Å)", "O2": "1 Ir at 1.96 Å, 1 Sc at 2.06 Å (Ir–O–Sc 155°) and 4 Ca (2 at 2.41 to 2.43 and 2 at 3.09 to 3.17 Å)"}, "shortest_distances_of_other_pairs_Å": {"Ca–Ir": 3.29, "Ca–Sc": 3.31, "Ca–Ca": 3.78, "Sc–Ir": 3.88}, "lowest_mixture_of_other_formulas": [{"formula": "Ca5Ir3O12", "space_group": "P-62m", "share_of_atoms": 0.5, "formation_energy_eV_per_atom": -2.159, "structure_is_from": "OQMD"}, {"formula": "Sc2O3", "space_group": "Ia-3", "share_of_atoms": 0.25, "formation_energy_eV_per_atom": -3.857, "structure_is_from": "the Materials Project"}, {"formula": "Ca3IrO6", "space_group": "R-3", "share_of_atoms": 0.25, "formation_energy_eV_per_atom": -2.364, "structure_is_from": "OQMD"}], "energy_above_that_mixture_meV_per_atom": 19}, "structure": {"cell": {"a": 9.492, "b": 5.552, "c": 5.561, "beta": 125.12}, "sites": [["Ca", "4i", 0.2477, 0, 0.7283], ["Sc", "2a", 0, 0, 0], ["Ir", "2d", 0, 0.5, 0.5], ["O", "4i", 0.2602, 0, 0.1605], ["O", "8j", 0.0555, 0.2547, 0.3129]], "relaxed_in": "r²SCAN", "before_relaxation": {"source": "a calculated one, made by putting other elements into a structure from the Materials Project or the Crystallography Open Database and relaxing it with the learned potential PET-OMat", "space_group": "C2/m", "cell": {"a": 9.591, "b": 5.613, "c": 5.598, "beta": 124.98}, "sites": [["Ca", "4i", 0.2484, 0, 0.7279], ["Sc", "2a", 0, 0, 0], ["Ir", "2d", 0, 0.5, 0.5], ["O", "4i", 0.2591, 0, 0.1574], ["O", "8j", 0.0562, 0.2546, 0.3136]]}}, "notes_on_the_results": {"notes": ["Through its 12 O, Ca shares faces with 6 Ca, 4 Sc and 4 Ir, and corners with 12 Ca. Through its 6 O, Sc shares faces with 8 Ca, and corners with 6 Ir. Through its 6 O, Ir shares faces with 8 Ca, and corners with 6 Sc.", "The crystal lies 21 meV per atom above another structure of this formula, one from Alexandria in space group P2_1/c. That structure has a formation energy of −2.636 eV per atom and 11.9 Å³ per atom, and is listed with 20 atoms in its primitive cell. On its own mesh of k-points, that structure's gap is zero in r²SCAN (a full calculation may find another magnetic order, and a gap that differs by about 1 eV).", "It has no gap, as the valence and conduction bands overlap, by at least 0.61 eV.", "With spin–orbit coupling it has no gap, as the valence and conduction bands, of both spins together, overlap by at least 0.33 eV. Without it there is none, as they overlap by at least 0.61 eV. The two overlaps come from different k-points, so a change in them needn't all be the coupling's.", "By the formula's charges, its Ir has four 5d electrons, and in an octahedron spin–orbit coupling usually leaves such an ion with no moment (J = 0). So the real crystal may well have no moments on Ir, and no order of them. In our tests K₂OsBr₆ and Ba₂YIrO₆ kept their moments even with the coupling, though both are really non-magnetic (Warzanowski et al., doi:10.1103/PhysRevB.108.125120, 2023; and Hammerath et al., arXiv:1707.06027, 2017)."]}, "run_times": {"relaxation_and_ground_state": ["Our DFT code, r²SCAN single point, 12 runs: from 11 s (10 atoms, 6×6×6 k-mesh, light settings) to 86 s (40 atoms, 60 k-points, spin-polarised, light settings) on 4 vCPUs, summing to 6.6 min.", "Our DFT code, r²SCAN single point, 2 runs (20 atoms, 420 k-points, spin-polarised): 24 to 40 s each on 16 vCPUs (AMD EPYC).", "Our DFT code, r²SCAN relaxation, 2 runs (spin-polarised): 23 s (10 atoms, 300 k-points, 6 steps) and 48 s (20 atoms, 150 k-points, 7 steps) on 16 vCPUs.", "Our DFT code, r²SCAN relaxation (20 atoms, 150 k-points, spin-polarised, 7 steps): 46 s on 4 vCPUs (Intel Xeon 6975P-C).", "Our DFT code, r²SCAN single point with band energies, 4 runs (10 atoms, 840 k-points, spin-polarised): from 52 s (bands at 8 k-points) to 98 s (bands at 58 k-points) on 4 vCPUs, summing to 4.7 min.", "Our DFT code, r²SCAN single point with density of states (10 atoms, 162 k-points, 1,296-point k-mesh for the density of states, spin-polarised): 3 s on one H100 GPU.", "Our DFT code, r²SCAN+SOC single point with density of states (10 atoms, 162 k-points, 1,296-point k-mesh for the density of states): 94 s on 16 vCPUs (AMD EPYC).", "Our DFT code, r²SCAN+SOC single point with band energies (10 atoms, 162 k-points, bands at 17 k-points): 39 s on 16 vCPUs (AMD EPYC).", "Together these used 2.0 vCPU-hours and 3 s of an H100."]}}